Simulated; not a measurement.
{"formula": "Tl2(HF2)F", "space_group": "Immm", "property": "band gap", "method": {"name": "HSE06, without phonons or spin–orbit coupling, but for the values that name the coupling", "program": "dft", "known_error": "In our tests on ten halides of Tl or Pb, HSE06 without spin–orbit coupling missed the measured gap by 0.3 eV on average, either way."}, "notes": ["HSE06's band edges were sought on its k-mesh, at points where the ground state's bands lie at or near their edges, and where its own levels pointed to a narrower gap. So a place that symmetry doesn't fix is usually taken from those bands, and is only rough.", "The change that spin–orbit coupling makes to the gap is from HSE06 made self-consistent with it.", "In our tests on five halides of Tl or Pb, HSE06's gap with the coupling was 0.4 to 1.0 eV narrower than the measured one.", "Coordinates of k are in the reciprocal axes of the conventional cell."], "values": {"band_gap_eV": 3.97, "gap_type": "indirect", "valence_top_at": "zone-boundary point k = (0.5, 0, 0.5)", "conduction_bottom_at": "near k = (0, 0, 0.18)", "least_direct_gap_eV": 4.25, "least_direct_gap_at": "near k = (0.49, 0, 0)", "band_gap_with_spin_orbit_eV": 3.8, "least_direct_gap_with_spin_orbit_eV": 4.08}, "structure": {"cell": {"a": 4.251, "b": 7.337, "c": 13.845}, "sites": [["Tl", "4g", 0, 0.2345, 0], ["Tl", "4i", 0, 0, 0.2792], ["H", "4j", 0.5, 0, 0.1327], ["F", "4j", 0.5, 0, 0.3868], ["F", "8l", 0, 0.3447, 0.3662]], "relaxed_in": "r²SCAN+rVV10", "starting_structure": "a calculated one from the Alexandria database"}, "ground_state": {"method": "r²SCAN+rVV10", "program": "dft", "energy_above_hull_meV_per_atom": 30, "band_gap_eV": 3.32, "band_gap_with_spin_orbit_eV": 3.14, "magnetic_order": "none"}, "notes_on_the_results": {"notes": ["The remaining notes are on the crystal's structure and ground state.", "The crystal's relaxation began in space group C2/m with 12 atoms in the primitive cell, and ended within 0.03 Å of the higher symmetry of space group Immm."]}, "run_times": {"this_property": ["HSE06 single point with band energies, 2 runs (12 atoms): 7 s (16 k-points, bands at 2 k-points) and 9 s (36 k-points, bands at 7 k-points) on 16 vCPUs (AMD EPYC).", "HSE06+SOC single point with band energies (12 atoms, 16 k-points, bands at 2 k-points): 2.2 min on 16 vCPUs (Intel Xeon).", "Together these used 40 vCPU-minutes."]}}